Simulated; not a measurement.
{"material": "amorphous As₃₂Sb₃₁Te₃₇", "family": "infrared chalcogenide glasses", "design": {"base": "As", "second": "Te", "second_percent": 37, "third": "Sb", "third_percent": 31, "fourth": null, "fourth_percent": 0}, "nominal_atomic_percent": {"As": 32.0, "Sb": 31.0, "Te": 37.0}, "method": "One cell of this glass, which learned potentials quenched from the melt and DFT then relaxed. One cell's values scatter about the glass's. The melts were cooled under a load, which was chosen to bring six trial glasses near their measured densities. So fast a quench leaves more disorder than a real glass has, and the composition may really crystallise or unmix. VASP then calculated the cells in r²SCAN+rVV10 at one k-point, without spin. A cell counts as relaxed if no force is over 0.15 eV/Å. A learned potential proposes how the ions follow a strain or a field, and directions in which it slides are pinned. That can leave one cell's modulus a fifth too high. The moduli are Voigt's averages, an upper bound. Neighbours are counted within 0.4 Å of the sum of their covalent radii but not across four-membered rings, and their means are over the atoms. The mean bond length averages each kind of bond's median. The formation energy is from the elements' crystals and molecules, whose runs had their own cutoff and k-meshes, with no correction. The electrons' responses are plain r²SCAN's. The spectrum is of independent electrons on a finer mesh, with the empty bands raised by HSE06's shift. Tauc's line is fitted where α is 100,000 to 400,000 per cm. The index is at 1550 nm, from that spectrum alone. The index leaves out the defects' absorption, below the Tauc gap or under 0.25 eV in r²SCAN. A nearly gapless cell's index can be a fifth from the others'.", "check_against_measurements": {"summary": "Against measurements on chalcogenide films and glasses, this method's mean error, and its root-mean-square error in a change, were: density 3% low and 4% (32 cases, and 1 with no value); Young's modulus 14% low and 20% (32 cases); index 7% high and 11% (18 cases); dielectric constant κ 4% high and 24% (8 cases, and 2 with no value); Tauc gap 22% low and 29% (27 cases). Over amorphous materials of all sorts, they were 1% high and 2% for 50 bond lengths, and 1% high and 13% for 53 coordination numbers. Between like materials the Tauc gap did no better than predicting no change. There were too few cases to judge dielectric constant κ. No formation energy or thermal conductivity was compared.", "properties": {"density": {"bar": "met", "least_change_taken_as_resolved": "10%"}, "Young's modulus": {"bar": "missed, with an error in a change of 20%, against a bar of 13% and 44% for predicting no change", "least_change_taken_as_resolved": "22%"}, "refractive index": {"bar": "missed, with an error in a change of 11%, against a bar of 3.5% and 22% for predicting no change", "least_change_taken_as_resolved": "13%"}, "mean bond length": {"bar": "missed, with an error in a change of 2.7% among films, against a bar of 2% and 22% for predicting no change", "least_change_taken_as_resolved": "4%"}, "mean coordination number": {"bar": "missed, with an error in a change of 13% (15% among films), against a bar of 10% and 69% for predicting no change", "least_change_taken_as_resolved": "17%"}}, "failed": {"Tauc gap, between like materials": "an error in a change of 29%, against a bar of 9% and 24% for predicting no change"}}, "atoms_in_the_cell": {"As": 32, "Sb": 30, "Te": 37}, "density_g_per_cm3": 5.643, "youngs_modulus_gpa": 22.253, "mean_coordination": 2.707, "mean_bond_length_angstrom": 2.74, "formation_energy_ev_per_atom": 0.066, "bulk_modulus_gpa": 17.279, "shear_modulus_gpa": 8.656, "failures": [], "structure_from_the_learned_potential": {"cubic_cell_side_angstrom": 14.542, "positions_angstrom": {"As": [[7.533, 14.384, 13.21], [3.984, 4.294, 11.564], [2.685, 6.484, 9.817], [4.701, 5.851, 8.357], [9.746, 13.501, 3.567], [3.65, 3.012, 0.786], [1.487, 2.759, 14.181], [6.678, 8.175, 4.726], [6.184, 7.804, 8.572], [4.436, 9.541, 8.401], [9.062, 13.168, 9.824], [5.994, 7.258, 10.964], [4.466, 2.942, 6.085], [0.899, 9.305, 9.329], [5.821, 4.953, 5.938], [5.314, 10.967, 2.304], [5.556, 6.815, 3.003], [4.564, 8.714, 1.832], [1.199, 7.175, 7.996], [3.113, 8.833, 10.357], [2.645, 10.4, 13.454], [12.375, 9.901, 8.223], [11.094, 8.596, 9.896], [2.656, 3.836, 7.51], [10.212, 10.447, 7.186], [12.443, 1.544, 4.904], [0.187, 4.651, 5.453], [5.635, 1.643, 7.852], [1.12, 10.023, 0.819], [0.737, 2.497, 6.608], [6.012, 4.881, 10.265], [10.172, 1.367, 3.941]], "Sb": [[5.057, 13.711, 4.989], [14.032, 11.724, 4.29], [8.275, 3.893, 5.626], [2.053, 1.47, 4.426], [3.308, 2.401, 9.755], [8.331, 12.316, 0.134], [3.185, 14.364, 12.148], [7.838, 2.033, 0.84], [10.857, 5.404, 13.097], [6.58, 13.794, 10.731], [1.33, 0.104, 14.433], [4.551, 12.34, 13.754], [14.399, 3.587, 1.624], [8.868, 10.043, 10.389], [4.563, 8.541, 13.695], [14.317, 11.727, 12.004], [13.916, 14.035, 8.068], [10.649, 8.924, 14.218], [0.033, 4.389, 11.829], [12.077, 7.992, 4.117], [9.824, 0.224, 11.878], [1.976, 7.788, 2.105], [9.615, 0.814, 8.314], [9.709, 7.777, 7.669], [10.922, 13.342, 1.122], [7.914, 5.93, 1.82], [7.651, 10.358, 3.451], [12.017, 3.732, 7.975], [2.028, 4.217, 3.445], [3.855, 11.123, 4.534]], "Te": [[13.019, 5.682, 9.817], [1.812, 11.961, 2.476], [10.223, 11.295, 12.561], [6.653, 11.603, 6.034], [12.472, 12.228, 9.807], [12.408, 3.053, 13.163], [8.903, 6.8, 4.601], [7.369, 14.026, 2.515], [8.055, 8.802, 0.753], [7.488, 1.009, 6.099], [11.294, 6.151, 1.26], [13.4, 14.293, 13.029], [4.082, 0.568, 1.626], [14.12, 0.556, 3.068], [9.33, 4.619, 8.329], [5.144, 2.526, 13.171], [14.045, 6.35, 0.583], [1.058, 12.159, 6.573], [10.871, 10.479, 4.677], [11.655, 13.639, 6.419], [6.632, 3.482, 2.99], [3.93, 14.175, 7.59], [8.295, 2.219, 10.586], [8.2, 4.447, 13.509], [10.593, 2.197, 1.495], [5.798, 11.123, 11.478], [0.655, 1.982, 10.492], [12.062, 10.682, 1.381], [1.873, 12.612, 10.33], [3.113, 8.231, 6.51], [8.529, 7.476, 11.593], [12.329, 7.169, 6.801], [12.067, 1.521, 9.75], [0.176, 8.957, 4.536], [12.438, 4.265, 4.23], [2.81, 6.388, 14.203], [14.293, 8.445, 11.499]]}}, "structure_relaxed_by_dft": {"cubic_cell_side_angstrom": 14.689, "positions_angstrom": {"As": [[8.199, 0.023, 13.442], [3.9, 4.309, 11.661], [2.703, 6.41, 9.816], [4.79, 5.948, 8.537], [9.872, 13.547, 3.554], [3.602, 3.093, 0.711], [1.433, 2.774, 14.27], [6.941, 8.14, 5.133], [6.148, 7.999, 8.912], [4.351, 9.693, 8.812], [9.146, 13.545, 9.969], [6.003, 7.418, 11.322], [4.308, 2.737, 6.137], [0.905, 9.247, 9.576], [5.772, 4.661, 5.528], [5.389, 11.131, 2.577], [5.125, 7.197, 3.722], [4.502, 8.93, 2.092], [1.211, 7.232, 8.035], [3.076, 8.692, 10.656], [3.398, 10.396, 13.505], [12.599, 10.023, 8.364], [11.094, 8.603, 9.776], [2.555, 3.87, 7.504], [10.554, 10.686, 7.121], [12.573, 1.59, 4.855], [0.157, 4.725, 5.38], [5.57, 1.529, 7.897], [1.483, 10.427, 0.383], [0.563, 2.62, 6.637], [5.996, 5.027, 10.559], [10.249, 1.276, 3.96]], "Sb": [[4.915, 13.603, 5.246], [13.955, 12.096, 4.784], [8.352, 3.782, 5.492], [1.974, 1.383, 4.416], [3.3, 2.476, 9.737], [8.357, 12.346, 0.136], [3.148, 14.349, 12.347], [7.893, 1.99, 0.633], [10.928, 5.378, 13.085], [6.862, 14.46, 11.068], [1.292, 0.092, 14.574], [4.835, 12.59, 13.994], [14.478, 3.445, 1.604], [8.928, 10.11, 10.477], [5.215, 8.52, 14.223], [14.177, 11.587, 12.317], [14.447, 13.943, 8.386], [10.785, 9.121, 14.316], [0.0, 4.321, 11.852], [12.52, 8.174, 3.945], [10.301, 0.52, 11.823], [1.867, 8.093, 1.748], [9.688, 0.97, 8.339], [9.843, 8.058, 7.41], [11.014, 13.315, 1.073], [6.909, 6.113, 1.997], [7.546, 10.552, 4.101], [12.326, 3.723, 7.815], [1.941, 4.108, 3.41], [3.431, 11.262, 4.408]], "Te": [[13.208, 5.617, 9.75], [1.868, 12.309, 2.22], [10.298, 11.451, 12.582], [6.366, 11.539, 6.532], [12.632, 12.305, 9.954], [12.485, 3.023, 13.189], [8.899, 6.639, 4.031], [7.496, 14.063, 2.539], [8.493, 9.288, 1.172], [7.442, 0.95, 6.116], [11.486, 6.198, 1.088], [13.538, 14.429, 13.113], [3.864, 0.746, 1.872], [14.162, 0.464, 3.034], [9.538, 4.72, 7.946], [5.076, 2.454, 13.238], [14.213, 6.188, 0.516], [1.04, 11.83, 6.959], [11.165, 10.606, 4.579], [12.224, 13.697, 6.544], [6.145, 3.605, 3.082], [3.785, 14.23, 7.779], [8.649, 2.502, 10.531], [8.342, 4.428, 13.666], [10.569, 2.32, 1.57], [6.108, 11.69, 11.611], [0.784, 1.82, 10.714], [12.446, 10.842, 1.195], [1.829, 12.327, 10.813], [3.153, 8.498, 6.765], [8.602, 7.6, 11.76], [12.46, 7.311, 6.626], [12.332, 1.509, 9.55], [0.422, 9.147, 4.324], [12.528, 4.248, 4.188], [3.186, 6.565, 14.195], [14.234, 8.499, 11.687]]}}, "run_times": ["melt and quench on a learned NEP in LAMMPS, and an anneal on PET-MAD-S 1.6, 6 runs (98 to 101 atoms): 1,056 to 2,069 s each on 4 vCPUs (AMD EPYC).", "r²SCAN+rVV10 relaxation in VASP, 6 runs (98 to 101 atoms): 627 to 1,814 s each on 16 vCPUs (AMD EPYC, Intel Xeon).", "r²SCAN response to a field in VASP, with no result, 2 runs: 103 to 107 s each on 16 vCPUs (AMD EPYC).", "r²SCAN+rVV10 elastic constants in VASP, 6 runs (98 to 101 atoms): 729 to 1,518 s each on 16 vCPUs (AMD EPYC).", "HSE06 levels in VASP, 4 runs (98 to 99 atoms): 177 to 212 s each on 16 vCPUs (AMD EPYC, Intel Xeon).", "r²SCAN optical spectrum in VASP, 4 runs (98 to 99 atoms): 559 to 1,339 s each on 16 vCPUs (AMD EPYC).", "r²SCAN response to a field in VASP, 2 runs (98 to 99 atoms): 2,437 to 3,815 s each on 16 vCPUs (AMD EPYC).", "r²SCAN+rVV10 force constants in VASP, 2 runs (98 to 99 atoms): 675 to 1,941 s each on 16 vCPUs (AMD EPYC)."]}